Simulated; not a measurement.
{"formula": "AlP", "crystal": "AlP", "space_group": "F-43m", "property": "how much a point defect lowers the lattice thermal conductivity", "of": {"defect": "Sn on Al's site", "site": "4a (0, 0, 0)", "charge": 1, "unpaired_electrons": 0, "guest's_distance_from_that_site_in_r²SCAN_Å": 0.0, "masses_amu": {"Sn": 118.7, "Al": 27.0}, "1e20_per_cm3_as_percent_of_the_atoms": 0.2}, "series": ["Defects on Al's site in AlP, at a charge of +1, as scatterers of heat", "Sn on Al's site in AlP, at each charge, as a scatterer of heat", "Sn on Al's site in different crystals, at a charge of +1, as a scatterer of heat"], "method": {"programs": "VASP 6.6.1 for the forces, phono3py 4.13 for three-phonon scattering and the Boltzmann equation, FourPhonon 1.3 for four-phonon scattering, and our own scripts for the sum over the three lowest branches, isotope scattering (by Tamura's formula), relaxations, force constants and T-matrix", "steps": ["The defect's spin and starting structure were taken from a separate search of ours in VASP, among several structures.", "It was relaxed in r²SCAN in supercells of 64 and 216 sites, and from r²SCAN's structure in HSE06 and in PBEsol in 64, each at that method's own lattice constants, in a uniform background charge. Since one k-point can distort a defect in the small supercell, r²SCAN relaxed it there with 4 symmetric ones, and the force that one alone then leaves was taken out of the other two methods' relaxations. Its distances and stretching constants are given for the large supercell in r²SCAN, and for the small one in the other two.", "In each of those, force constants were calculated for the guest and its first neighbours, and for any far-moved or spin-bearing atoms and their neighbours, by moves of ±0.02 Å, with symmetry used for equivalent atoms. In r²SCAN's small supercell that was done for the nearest 17 atoms, out to about the second neighbours, and every method takes the outer ones' part from there. HSE06 and PBEsol take the change from the small supercell to the large one from r²SCAN. Further out, to about 11 Å, the change in the force constants comes from the defect's strain and the pure crystal's third-order constants.", "Each phonon's rate of scattering is the T-matrix's, which holds to all orders for one defect in an endless crystal (after Mingo and others, 2010). It's averaged over the defect's orientations, multiplied by the concentration, and added to the phonon's other rates. A rate that is given for a frequency is a weighted mean over the phonons within about 12% of it, each scaled to it as the fourth power (or within about 20% and as the square, for the pure crystal's). So near a sharp resonance it can be far from the rate at that very frequency. Mass and bonds interfere, so their separate parts don't add up to the whole. A resonance here is a frequency at which one scattering channel's phase shift rises through an odd multiple of π/2, where that channel scatters as strongly as it can. It may be sharp or very broad, and is counted only if the shift goes on by at least 0.1π before it falls back. The shifts are found with the crystal's spectrum smoothed over about 0.2% of its highest frequency, so a resonance that needs a sharper feature of that spectrum, such as a flat band's edge, isn't counted. In 200 tests on coarser grids of frequencies and wavevectors, 96% gave the same result within 3%. In the others the lowest resonance moved by up to 60%, or was found on only one grid.", "The pure crystal was relaxed in each method, at 0 K and with no thermal expansion. HSE06's was relaxed in r²SCAN with the hybrid's change in the forces and stress added, as found in a supercell of 64 atoms.", "Its harmonic force constants come from moving each atom by ±0.02 Å, in r²SCAN in a supercell of 216 atoms. HSE06's and PBEsol's are those, plus the method's own difference from r²SCAN in 64 atoms. Each supercell has one k-point, away from Γ, and a cutoff of 420 eV. The dipoles' long-range part has VASP's Born charges in PBEsol, and the electronic permittivity in r²SCAN from our DFT code. It's multiplied by 1.00 in HSE06 and 0.90 in PBEsol, as fitted to their distant force constants.", "Its third- and fourth-order constants were fitted to the forces in small, randomly shaken supercells, in r²SCAN and in PBEsol. HSE06 has no fit of its own. It takes r²SCAN's, with the third order multiplied by 1.00, the ratio of the two methods' cubic forces in one shaken supercell.", "The conductivity is the lattice's alone, with three-phonon, four-phonon and natural isotope scattering, and is a mean over directions unless one is named. Relaxation times were summed over a mesh of 29,791 wavevectors, except in the three lowest branches, which our own script summed over 6,000 distinct ones that crowd towards Γ. There the three- and four-phonon rates are interpolated, with the three-phonon ones near Γ calculated on meshes two and four times as fine. For longer waves than were calculated, both are taken to fall as the square of the frequency. What the full solution of the Boltzmann equation adds to the relaxation times' result was taken from a mesh of 9,261 wavevectors, and the tunnelling between branches was added."], "known_error": "This method missed our pass mark against measurements at 300 K. For 11 impurities that give few free carriers, r²SCAN's added thermal resistivity is typically off by a factor of 1.6, either way, where the mark was 1.5. The worst three are off by 2.5 to 3, and the conductivity itself typically by 22%. Of 21 pairs of their samples that differ clearly, 15 are in the right order. A twelfth impurity gave no result. It's much worse for dopants that give free carriers. For five in Si, 3C-SiC and GaN, the measured added resistivity is typically four times r²SCAN's, and can be far more, probably because the carriers' own scattering is left out. So these values aren't those of a crystal with that many free carriers. The change in the force constants is cut off beyond the nearest atoms, in every method alike. Against r²SCAN's own forces for a frozen sound wave, on ten dopants, that put the bonds' part of the scattering off by about 10% in the middle of the acoustic band, and by a typical factor of 1.5 (2.7 at worst) at the lowest frequencies tested, either way. Against published calculations of 12 defects, r²SCAN's added resistivity is within 40% for nine. For three shallow dopants it's about two to four times smaller than theirs, which we haven't explained."}, "results": {"r²SCAN": {"mean_conductivity_at_300_K_without_free_carriers_W_per_m_K": {"pure": 107, "1e17 per cm³": 107, "1e18 per cm³": 103, "1e19 per cm³": 86.0, "1e20 per cm³": 47.9, "1e21 per cm³": 16.8}, "defects_per_cm3_that_lower_it_by": {"a tenth": 3.5e+18, "half": 7.3e+19}, "with_1e20_defects_per_cm3": {"fall_at_300_K_percent": 55, "added_thermal_resistivity_at_300_K_m_K_per_kW": 12, "conductivity_at_300_K_with_part_of_the_scattering_W_per_m_K": {"the change of mass alone": 48.2, "the change of the bonds alone": 98.3}, "other_conductivities_W_per_m_K": {"at 200 K": {"pure": 195, "with_defects": 66.1}, "at 400 K": {"pure": 73.8, "with_defects": 38.2}, "at 600 K": {"pure": 44.3, "with_defects": 27.1}, "with boundaries that limit free paths to 20 nm, at 300 K": {"pure": 14.5, "with_defects": 11.3}, "with boundaries that limit free paths to 100 nm, at 300 K": {"pure": 37.5, "with_defects": 22.0}, "with boundaries that limit free paths to 1000 nm, at 300 K": {"pure": 76.3, "with_defects": 33.5}}, "below_which_half_of_the_heat_is_carried_by_relaxation_times_at_300_K": {"frequency_THz": {"pure": 3.4}, "free_path_nm": {"pure": 190}}, "mean_scattering_rates_of_phonons_at_300_K_per_ns": {"1 THz": {"by_the_defects": 0.5, "by_their_mass_alone": 0.48, "by_their_bonds_alone": 0.0068, "in_the_pure_crystal": 2.7}, "1.5 THz": {"by_the_defects": 4.0, "by_their_mass_alone": 3.7, "by_their_bonds_alone": 0.05, "in_the_pure_crystal": 5.5}, "2 THz": {"by_the_defects": 29, "by_their_mass_alone": 25, "by_their_bonds_alone": 0.2, "in_the_pure_crystal": 6.9}, "3 THz": {"by_the_defects": 200, "by_their_mass_alone": 220, "by_their_bonds_alone": 1.5, "in_the_pure_crystal": 25}, "4 THz": {"by_the_defects": 77, "by_their_mass_alone": 74, "by_their_bonds_alone": 9.9, "in_the_pure_crystal": 40}, "6 THz": {"by_the_defects": 56, "by_their_mass_alone": 57, "by_their_bonds_alone": 5.0, "in_the_pure_crystal": 56}}}, "lowest_resonance": {"frequency_THz": 2.7}, "the_guest's_neighbours": [{"to": "4 P", "distance_Å": 2.5, "stretching_constant_eV_per_Å2": 7.3}], "Al's_neighbours_in_the_pure_crystal": [{"to": "4 P", "distance_Å": 2.37, "stretching_constant_eV_per_Å2": 6.3}], "principal_stiffnesses_against_moving_that_atom_alone_eV_per_Å2": {"Sn": [12.7, 12.7, 12.7], "Al in the pure crystal": [11.3, 11.3, 11.3]}}, "HSE06": {"mean_conductivity_at_300_K_without_free_carriers_W_per_m_K": {"pure": 107, "1e17 per cm³": 106, "1e18 per cm³": 103, "1e19 per cm³": 85.0, "1e20 per cm³": 48.0, "1e21 per cm³": 17.1}, "defects_per_cm3_that_lower_it_by": {"a tenth": 3.2e+18, "half": 7.3e+19}, "with_1e20_defects_per_cm3": {"fall_at_300_K_percent": 55, "added_thermal_resistivity_at_300_K_m_K_per_kW": 11, "conductivity_at_300_K_with_part_of_the_scattering_W_per_m_K": {"the change of mass alone": 48.2, "the change of the bonds alone": 99.1}, "other_conductivities_W_per_m_K": {"at 200 K": {"pure": 194, "with_defects": 66.5}, "at 400 K": {"pure": 73.2, "with_defects": 38.1}, "at 600 K": {"pure": 44.3, "with_defects": 27.0}, "with boundaries that limit free paths to 20 nm, at 300 K": {"pure": 14.3, "with_defects": 11.2}, "with boundaries that limit free paths to 100 nm, at 300 K": {"pure": 36.7, "with_defects": 21.8}, "with boundaries that limit free paths to 1000 nm, at 300 K": {"pure": 75.0, "with_defects": 33.3}}, "below_which_half_of_the_heat_is_carried_by_relaxation_times_at_300_K": {"frequency_THz": {"pure": 3.2}, "free_path_nm": {"pure": 220}}, "mean_scattering_rates_of_phonons_at_300_K_per_ns": {"1 THz": {"by_the_defects": 0.5, "by_their_mass_alone": 0.49, "by_their_bonds_alone": 0.0057, "in_the_pure_crystal": 2.7}, "1.5 THz": {"by_the_defects": 4.0, "by_their_mass_alone": 3.8, "by_their_bonds_alone": 0.044, "in_the_pure_crystal": 5.5}, "2 THz": {"by_the_defects": 29, "by_their_mass_alone": 27, "by_their_bonds_alone": 0.18, "in_the_pure_crystal": 6.8}, "3 THz": {"by_the_defects": 190, "by_their_mass_alone": 200, "by_their_bonds_alone": 1.3, "in_the_pure_crystal": 24}, "4 THz": {"by_the_defects": 75, "by_their_mass_alone": 70, "by_their_bonds_alone": 8.8, "in_the_pure_crystal": 42}, "6 THz": {"by_the_defects": 53, "by_their_mass_alone": 55, "by_their_bonds_alone": 4.2, "in_the_pure_crystal": 55}}}, "lowest_resonance": {"frequency_THz": 2.7}, "the_guest's_neighbours": [{"to": "4 P", "distance_Å": 2.49, "stretching_constant_eV_per_Å2": 7.7}], "Al's_neighbours_in_the_pure_crystal": [{"to": "4 P", "distance_Å": 2.37, "stretching_constant_eV_per_Å2": 6.5}], "principal_stiffnesses_against_moving_that_atom_alone_eV_per_Å2": {"Sn": [13.1, 13.1, 13.1], "Al in the pure crystal": [11.4, 11.4, 11.4]}}, "PBEsol": {"mean_conductivity_at_300_K_without_free_carriers_W_per_m_K": {"pure": 84.3, "1e17 per cm³": 83.9, "1e18 per cm³": 80.6, "1e19 per cm³": 66.7, "1e20 per cm³": 40.7, "1e21 per cm³": 15.8}, "defects_per_cm3_that_lower_it_by": {"a tenth": 3e+18, "half": 8.9e+19}, "with_1e20_defects_per_cm3": {"fall_at_300_K_percent": 52, "added_thermal_resistivity_at_300_K_m_K_per_kW": 13, "conductivity_at_300_K_with_part_of_the_scattering_W_per_m_K": {"the change of mass alone": 41.1, "the change of the bonds alone": 79.1}, "other_conductivities_W_per_m_K": {"at 200 K": {"pure": 153, "with_defects": 58.0}, "at 400 K": {"pure": 57.6, "with_defects": 31.6}, "at 600 K": {"pure": 34.6, "with_defects": 21.8}, "with boundaries that limit free paths to 20 nm, at 300 K": {"pure": 12.0, "with_defects": 9.65}, "with boundaries that limit free paths to 100 nm, at 300 K": {"pure": 28.6, "with_defects": 18.1}, "with boundaries that limit free paths to 1000 nm, at 300 K": {"pure": 57.2, "with_defects": 27.5}}, "below_which_half_of_the_heat_is_carried_by_relaxation_times_at_300_K": {"frequency_THz": {"pure": 2.6}, "free_path_nm": {"pure": 310}}, "mean_scattering_rates_of_phonons_at_300_K_per_ns": {"1 THz": {"by_the_defects": 0.66, "by_their_mass_alone": 0.63, "by_their_bonds_alone": 0.011, "in_the_pure_crystal": 3.0}, "1.5 THz": {"by_the_defects": 5.9, "by_their_mass_alone": 5.5, "by_their_bonds_alone": 0.078, "in_the_pure_crystal": 6.0}, "2 THz": {"by_the_defects": 58, "by_their_mass_alone": 50, "by_their_bonds_alone": 0.31, "in_the_pure_crystal": 7.8}, "3 THz": {"by_the_defects": 98, "by_their_mass_alone": 110, "by_their_bonds_alone": 3.5, "in_the_pure_crystal": 37}, "4 THz": {"by_the_defects": 59, "by_their_mass_alone": 48, "by_their_bonds_alone": 18, "in_the_pure_crystal": 71}, "6 THz": {"by_the_defects": 39, "by_their_mass_alone": 39, "by_their_bonds_alone": 4.6, "in_the_pure_crystal": 87}}}, "lowest_resonance": {"frequency_THz": 2.5}, "the_guest's_neighbours": [{"to": "4 P", "distance_Å": 2.5, "stretching_constant_eV_per_Å2": 7.2}], "Al's_neighbours_in_the_pure_crystal": [{"to": "4 P", "distance_Å": 2.37, "stretching_constant_eV_per_Å2": 6.3}], "principal_stiffnesses_against_moving_that_atom_alone_eV_per_Å2": {"Sn": [12.0, 12.0, 12.0], "Al in the pure crystal": [10.8, 10.8, 10.8]}}}, "agreement": "At 300 K, 1e20 of these defects per cm³ lower the mean conductivity by 55% in r²SCAN, 55% in HSE06 and 52% in PBEsol. So the methods agree closely on the added resistivity, whose largest value is 1.11 times the smallest. Beside that of the Al that it replaces, the guest's mean stiffness is 13% higher in r²SCAN, 16% higher in HSE06 and 11% higher in PBEsol. In every method the change of mass alone scatters more than that of the bonds. The lowest resonance is at 2.7 THz in r²SCAN, 2.7 THz in HSE06 and 2.5 THz in PBEsol.", "structure": {"host": {"cell_in_Å": {"r²SCAN": {"a": 5.473}, "HSE06": {"a": 5.47}, "PBEsol": {"a": 5.471}}, "sites_in_r²SCAN": [["Al", "4a", 0.0, 0.0, 0.0], ["P", "4c", 0.25, 0.25, 0.25]], "starting_structure": "a measured one from the Crystallography Open Database"}, "the_guest's_place_in_r²SCAN_as_fractions_of_the_cell": [0.0, 0.0, 0.0], "nearby_atoms_in_r²SCAN_in_Å_from_the_guest_with_x_along_a_and_y_in_the_plane_of_a_and_b": [["Sn", 0.0, 0.0, 0.0], ["P", 1.45, 1.45, 1.44], ["P", -1.45, -1.45, 1.45], ["P", -1.44, 1.45, -1.45], ["P", 1.45, -1.44, -1.45], ["Al", -2.77, -2.77, -0.02], ["Al", -2.77, -0.02, -2.78], ["Al", 2.78, -0.02, 2.77], ["Al", 0.02, -2.77, 2.77], ["Al", 2.78, -2.77, 0.02], ["Al", -0.02, -2.77, -2.78], ["Al", -2.77, 2.78, 0.02], ["Al", -2.77, 0.02, 2.77], ["Al", -0.02, 2.78, 2.77], ["Al", 2.78, 2.78, -0.03], ["Al", 0.03, 2.78, -2.78], ["Al", 2.78, 0.03, -2.78]]}, "notes": {"on all the methods": ["These values are for this defect alone, spread at random, with no clusters or precipitates. The higher concentrations may be far more than the crystal can dissolve.", "A charged defect comes with free carriers or with other defects that balance its charge, and their own scattering is left out, as is any heat that carriers conduct. For a shallow dopant, the free carriers can scatter more than the dopant does.", "The charge's pull on the ions is included only within the supercell. In 16 tests in r²SCAN, carrying it on to 11 Å by Coulomb's law typically raised the added resistivity by about 10% (from −4 to +21%), so it's probably a little low here, unless other charges screen that pull. The rates at the lowest frequencies typically rose by half, and at most nearly threefold, while some others fell. In 56 more tests it moved the lowest resonance by over 10% in about a tenth, and at most by a factor of two.", "Spin–orbit coupling is left out.", "In r²SCAN, the added resistivity at 1e20 per cm³ changes by 0.15% without the finest mesh of wavevectors, by relaxation times, and by 2.1% if the second neighbours' own force constants come from the strain alone.", "The pure crystal's own force constants and scattering rates were calculated once beforehand, in 86 core-hours, which the runs below leave out.", "VASP prints its BRMIX warning once in a charged cell's first, rough run, since that starts from neutral atoms' density. That one is harmless."]}, "run_times": ["r²SCAN relaxation in VASP, 2 runs (64 to 216 atoms): 242 to 630 s each on 32 vCPUs (AMD EPYC).", "r²SCAN relaxation in VASP (64 atoms): 42 s on 16 vCPUs (Intel Xeon).", "r²SCAN force constants in VASP (64 atoms): 455 s on 16 vCPUs (AMD EPYC).", "the change in the force constants, and the supercell's stability, 4 runs: 1 to 2 s each on 4 vCPUs (Intel Xeon).", "r²SCAN force constants in VASP, 2 runs (216 atoms): 1,183 to 1,309 s each on 32 vCPUs (AMD EPYC).", "the T-matrix, and the Boltzmann equation in phono3py, 3 runs: 372 to 450 s each on 16 vCPUs (AMD EPYC).", "the scattering's phase shifts, for any resonances, 3 runs: 83 to 94 s each on 16 vCPUs (AMD EPYC, Intel Xeon).", "HSE06 relaxation in VASP (64 atoms): 345 s on 16 vCPUs (AMD EPYC).", "HSE06 force constants in VASP (64 atoms): 1,444 s on 16 vCPUs (Intel Xeon).", "PBEsol relaxation in VASP (64 atoms): 49 s on 16 vCPUs (AMD EPYC).", "PBEsol force constants in VASP (64 atoms): 173 s on 16 vCPUs (AMD EPYC)."]}